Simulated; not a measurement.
{"title": "Self-diffusion of Ru in RuTi, by Ru vacancies", "series": ["Guests in RuTi, on the Ru site"], "method": "Plane-wave PAW DFT in our DFT code, in a neutral periodic cell of the ideal crystal, of fixed size, at 0 K, with no zero-point energy or spin–orbit coupling. The learned potential PET-OMat-S 1.0 proposed starting structures, and gives none of the values. r²SCAN relaxed them with quicker settings: a 2×2×2 k-mesh, a smearing of 0.2 eV, coarser grids, larger cores for a host's late metals, and plane waves that fade out around 390 eV. r²SCAN's energies are single points at those structures, on a 5×5×5 mesh (interpolated from a coarser one) with that cutoff at 450 eV and a search for lower electronic and magnetic states, and are extrapolated from a smearing of 0.1 eV to none. PBEsol, RPBE and optB86b-vdW gave single points on the coarse mesh, with spin only where r²SCAN has moments and with those structures stretched to each one's own lattice, and take r²SCAN's correction for the mesh.", "search": "The potential found 8 forms and tried 38 paths between them. r²SCAN then made 7 relaxations, screened the saddles that could matter by single points, and made 3 climbing-image elastic bands, from bent starts. No saddle's vibrations were calculated. The search allows one vacancy, within 5.6 Å of the guest, and at most one host atom on a wrong site, so it leaves out clusters of vacancies. This is diffusion through the perfect lattice, while in a real film grain boundaries are often much faster.", "definitions": "The guest is one marked atom of the host's. The migration barrier is the highest saddle of the lowest path found on which the guest can travel without end, over the defect's lowest form. The activation energy also has the cost of making the vacancy. A removed host atom goes to a reservoir at either of two limits. Each is where the host meets that pure element (hexagonal close-packed Ru; hexagonal close-packed Ti) or, if that comes first, where the other element's vacancies cost nothing. Each method has its own limits, which are named as in r²SCAN. These are outer bounds, which ignore antisites, the host's other compounds and any that the guest would form. A relaxation volume is by how much the defect would swell a free crystal, and directions are on the conventional cell's three axes.", "known_errors": "Against measurements, the main method's activation energies with equilibrium vacancies, taken at a pure element's chemical potential or midway between the two and not at these records' narrower limits, were 51% off on average (2.25 eV, and at worst 101% too high, for Mo in MoSi₂) for 10 cases in TiC, ZrC, NbC, NiAl, MoSi₂, TiSi₂, CoSi₂ and TiN, and 9 were too high. That misses our mark for the values. The other functionals erred alike. The cell's size and the search's limits explain a part. The rest, which wasn't tested, is probably that real samples are off stoichiometry, and diffuse by clusters of defects or along boundaries. So diffusion in a real film may be many decades faster. The barrier wasn't checked apart from the other terms. In tests, a final mesh 1.6 times as dense moved 9 barriers by 0.01 eV on average (0.4% of their size, and 0.03 eV at most), and 21 vacancies' formation energies by 0.03 eV on average (1.4% of their size, and 0.13 eV at most). Cells of twice the size moved 14 barriers by 0.09 eV on average (3.0% of their size, and 0.39 eV at most), and 12 vacancies' formation energies by 0.07 eV on average (2.3% of their size, and 0.29 eV at most). VASP in our DFT code's place moved 7 barriers by 0.01 eV on average (0.3% of their size, and 0.02 eV at most), and 4 vacancies' formation energies by 0.01 eV on average (0.3% of their size, and 0.02 eV at most). The search can miss a lower path or form. Of 53 routes that a test searched again, twice as hard and with other potentials, 4 ended with a saddle or a resting form over 0.1 eV lower, and 2 with one that much higher, by up to 23% of the barrier. ", "doubts": ["Some of these results are doubtful; see the notes after them."], "host": {"name": "RuTi", "structure": "CsCl type", "space_group": "Pm-3m (221)", "r²SCAN lattice constants, Å": [3.066, 3.066, 3.066], "r²SCAN bulk modulus, GPa": 229, "supercell": "108 sites, at least 13.01 Å from their images", "formation energy, eV per atom": {"r²SCAN": -0.85, "PBEsol": -0.75, "RPBE": -0.74, "optB86b-vdW": -0.76}, "r²SCAN mean Bader charges, e": {"Ru": -1.45, "Ti": 1.45}, "r²SCAN chemical potentials, in eV from the pure elements'": {"Ru-rich": {"Ru": 0.0, "Ti": -1.7}, "Ti-rich": {"Ru": -1.7, "Ti": 0.0}}}, "values": {"migration barrier, eV": {"r²SCAN": 4.31, "PBEsol": 4.22, "RPBE": 3.95, "optB86b-vdW": 4.1}, "vacancy's formation energy, eV": {"against pure Ru": {"r²SCAN": 2.89, "PBEsol": 2.72, "RPBE": 2.51, "optB86b-vdW": 2.67}, "Ru-rich": {"r²SCAN": 2.89, "PBEsol": 2.72, "RPBE": 2.51, "optB86b-vdW": 2.67}, "Ti-rich": {"r²SCAN": 1.19, "PBEsol": 1.21, "RPBE": 1.03, "optB86b-vdW": 1.14}}, "activation energy with equilibrium vacancies, eV": {"Ru-rich": {"r²SCAN": 7.19, "PBEsol": 6.94, "RPBE": 6.46, "optB86b-vdW": 6.77}, "Ti-rich": {"r²SCAN": 5.5, "PBEsol": 5.43, "RPBE": 4.98, "optB86b-vdW": 5.24}}, "directions": "That barrier is for travel in all three dimensions.", "agreement": "r²SCAN, PBEsol, RPBE and optB86b-vdW put the migration barrier from 3.95 to 4.31 eV, a spread of 8% of r²SCAN's value."}, "rates": {"about": "Each is log₁₀ of a rate in s⁻¹, as ν exp(−E/kT) with that functional's energy. ν is 4.7 THz, the frequency in a sine-shaped well of the limiting hop's r²SCAN height, length and mass. That leaves out the entropy and the number of equivalent hops, which can add two or more decades, and an error of 0.1 eV is 0.75 decades at 400 °C.", "one vacancy's passages over the highest saddle": {"100 °C": {"r²SCAN": -45.5, "PBEsol": -44.4, "RPBE": -40.7, "optB86b-vdW": -42.8}, "400 °C": {"r²SCAN": -19.6, "PBEsol": -19.0, "RPBE": -16.9, "optB86b-vdW": -18.1}, "800 °C": {"r²SCAN": -7.6, "PBEsol": -7.2, "RPBE": -5.9, "optB86b-vdW": -6.6}}}, "the lowest form, in r²SCAN": {"form": "The guest is on a site of Ru, 0.01 Å from its centre. Empty site: Ru (5.3 Å from the guest).", "guest's nearest atoms' distances, Å": {"Ti": [2.65, 2.65, 2.65, 2.66, 2.66, 2.66, 2.67, 2.72], "Ru": [3.06, 3.06, 3.06, 3.07, 3.07, 3.07]}, "guest's Bader charge, e": -1.43, "guest's Bader volume, Å³": 19.8, "guest's moment, μB": 0.0, "relaxation volume, Å³": -3.6, "atoms around the guest (x y z from it, Å)": "Ti 1.53 1.53 1.53; Ti -1.53 1.53 -1.53; Ti -1.52 -1.53 1.53; Ti 1.54 1.53 -1.54; Ti -1.53 -1.54 -1.54; Ti 1.54 -1.54 1.53; Ti 1.54 -1.54 -1.54; Ti -1.57 1.57 1.57; Ru 0.00 0.00 3.06; Ru 0.00 3.06 0.00; Ru -3.06 0.00 0.00; Ru 0.01 -3.07 -0.01; Ru 3.07 -0.01 -0.01; Ru 0.01 -0.01 -3.07"}, "the highest saddle, in r²SCAN": {"on a hop in which": "an atom of Ru moves 3.08 Å", "that atom's nearest atoms' distances, Å": {"Ti": [2.33, 2.33, 2.33, 2.33]}, "guest's nearest atoms' distances, Å": {"Ti": [2.64, 2.64, 2.64, 2.64, 2.66, 2.66, 2.67, 2.67], "Ru": [3.05, 3.05, 3.06, 3.08, 3.08]}, "guest's Bader charge, e": -1.54, "guest's Bader volume, Å³": 20.7, "guest's moment, μB": 0.0, "relaxation volume, Å³": 1.5, "atoms around the guest (x y z from it, Å)": "Ti 1.53 -1.55 -1.50; Ti -1.53 -1.55 -1.50; Ti -1.49 -1.48 1.60; Ti 1.49 -1.48 1.60; Ti 1.54 1.53 -1.55; Ti -1.54 1.53 -1.55; Ti -1.65 1.53 1.44; Ti 1.65 1.53 1.45; Ru 0.00 -0.01 -3.05; Ru 0.00 3.05 0.00; Ru 0.00 -3.06 0.04; Ru 3.08 -0.01 0.01; Ru -3.08 -0.01 0.01; Ru 0.00 1.53 3.10"}, "path": {"about": "Energies here are r²SCAN's with the quicker settings, over form A, which is the lowest with the final ones. These hops can be repeated without end, and each round advances the guest by 1.77 Å along [1 1 -1] on average.", "forms": {"A": {"energy, eV": 0.0, "form": "The guest is on a site of Ru, 0.01 Å from its centre. Empty site: Ru (5.3 Å from the guest)."}, "B": {"energy, eV": 0.0, "form": "The guest is on a site of Ru, 0.0 Å from its centre. Empty site: Ru (4.3 Å from the guest)."}, "C": {"energy, eV": 0.0, "form": "The guest is on a site of Ru, 0.01 Å from its centre. Empty site: Ru (3.1 Å from the guest)."}}, "hops": [{"from": "A", "to": "B", "in which": "an atom of Ru moves 3.08 Å", "top, eV": 4.31}, {"from": "B", "to": "C", "in which": "an atom of Ru moves 3.08 Å", "top, eV": 4.31}, {"from": "C", "to": "C", "in which": "the guest moves 3.08 Å", "top, eV": 4.35}, {"from": "C", "to": "B", "in which": "an atom of Ru moves 3.08 Å", "top, eV": 4.31}, {"from": "B", "to": "A", "in which": "an atom of Ru moves 3.08 Å", "top, eV": 4.31}]}, "notes_on_the_results": {"doubts": ["A host atom's hop limits the path, and atoms can take wrong sites well under its top. Cycles with two host atoms on wrong sites weren't tried, so the barrier is an upper bound."]}, "run_times": ["r²SCAN relaxation of the perfect supercell, in our DFT code (108 atoms): 68 s on 16 vCPUs (AMD EPYC).", "r²SCAN single points at the full cutoff, on the fine mesh with a search for lower electronic states, and on the coarse mesh, in our DFT code, 6 runs (107 to 108 atoms): 961 to 1,616 s each on 16 vCPUs (AMD EPYC).", "single points in PBEsol, RPBE, optB86b-vdW, in our DFT code, 3 runs (107 to 108 atoms): 183 to 1,249 s each on 8 vCPUs (AMD EPYC).", "relaxations of a reference crystal or molecule in each functional, in our DFT code, 6 runs (2 atoms): 6 to 13 s each on 8 vCPUs (AMD EPYC).", "a search for forms and paths with the learned potential PET-OMat-S 1.0, which only proposes structures (107 atoms): 370 s on 8 vCPUs (Intel Xeon).", "a stretch of the search for the lowest path, which is many r²SCAN relaxations and elastic bands, in our DFT code (107 atoms): 2,310 s on 16 vCPUs (AMD EPYC).", "a search for single sites' forms with the learned potential PET-OMat-S 1.0, which only proposes structures (107 atoms): 382 s on 4 vCPUs (AMD EPYC).", "r²SCAN relaxations of one site, in our DFT code (107 atoms): 60 s on 8 vCPUs (AMD EPYC)."]}